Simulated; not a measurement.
{"formula": "KUSi2O7", "space_group": "P4/mbm", "property": "magnetic ordering temperature, exchange couplings and magnons", "method": {"name": "r²SCAN+U (U = 1 eV on uranium) fit to collinear orders' energies, with a classical Monte Carlo", "program": "The DFT code and UppASD 6.0.2", "known_error": "Our tests had too few crystals with such spins to give its error."}, "notes": ["The couplings are from the energies of collinear orders, with the relaxed crystal held. 12 runs were made, in cells of up to 88 atoms. The k-meshes have 8 to 27 points.", "The Curie–Weiss temperature is much rougher than an ordering temperature, and can have the wrong sign where couplings compete.", "With the same couplings, quantum spins S would have mean-field and Curie–Weiss temperatures (S + 1)/S times as large as these classical ones.", "With a U the couplings and magnons may still be too strong. Classical spins order too low, which can hide that in the temperature.", "The remaining notes are on the crystal's structure and ground state.", "The ground state's moments on uranium are the spins alone, without the orbital moments that spin–orbit coupling brings. The real moments on uranium, and their order, may be quite different, or they may vanish.", "In our tests on UO₂, CeO₂ and CeF₃, the gap in r²SCAN+U was about 1 to 3 eV too narrow (against the measured gaps in Chen and Kaltsoyannis, J. Phys. Chem. C 126, 11426, 2022; Lukens et al., Chemical Science, 2023; and Itoh et al., Journal of Luminescence, 2009).", "With spin–orbit coupling a gap in r²SCAN+U is usually too narrow, so it needn't be nearer the real one than the gap without.", "r²SCAN+U can choose the wrong magnetic order, or give one to a crystal that really has none."], "caution": "The crystal's structure or ground state is in some doubt; see the notes after the results.", "structure": {"cell": {"a": 9.192, "c": 8.293}, "sites": [["K", "4g", 0.1801, 0.6801, 0], ["U", "4e", 0, 0, 0.2503], ["Si", "8k", 0.3804, 0.8804, 0.3054], ["O", "2a", 0, 0, 0], ["O", "2b", 0, 0, 0.5], ["O", "4f", 0, 0.5, 0.243], ["O", "4h", 0.3785, 0.8785, 0.5], ["O", "16l", 0.0728, 0.2249, 0.2319]], "relaxed_in": "r²SCAN+U (U = 1 eV on uranium)", "starting_structure": "a measured one from the Crystallography Open Database"}, "values": {"neel_temperature_K": null}, "ground_state": {"method": "r²SCAN+U", "program": "dft", "energy_above_hull_meV_per_atom": 0, "magnetic_order": "antiferromagnetic"}, "notes_on_the_results": {"notes": ["Because of the f moments of U, none of the figures below is given as a value.", "They are fitted to E = −Σ J e·e over pairs of unit vectors, so a positive J favours parallel spins. There are 6 couplings, out to 8.3 Å, which take in those of longer bonds. Of the couplings, 2 are too small to tell from none, and taken as none. The fit misses the energies by 0.00 meV per spin, where those energies span 8.9 meV per spin. The spins are U 1.0 μB, by the orders' net moments. Spin–orbit coupling is left out, and the functional describes the f moments of U badly, so what follows may be far from the truth.", "The chief couplings in meV, each with the first atom's number of such neighbours and how their spins lie: U–U −4.35 (1 at 4.15 Å, opposed), −4.32 (1 at 4.15 Å, opposed), −0.07 (4 at 6.50 Å, opposed), +0.09 (2 at 8.29 Å, parallel).", "All of one atom's couplings add up to: U +9.12 meV. In such a sum each counts as positive where it favours this order. In the model, parallel spins lie 8.9 meV per spin above this order, with the structure held.", "In the model this order is stable against every small turn, so no spiral, canting or other order lies lower.", "In a classical Monte Carlo (UppASD) it orders at 8.3 K, against 35 K in mean field. The Curie–Weiss temperature is −34 K for these classical spins.", "Magnons, by UppASD's linear spin-wave theory without anisotropy: their band is 19 meV wide, and long waves travel at 12 km/s in the fastest direction and 2.2 in the slowest.", "The remaining notes are on the crystal's structure and ground state.", "The ground state's band edges weren't searched for again with spin–orbit coupling, so its gap with that may be too wide."]}, "run_times": {"this_property": ["r²SCAN+U single point, 12 runs (spin-polarised): from 35 s (44 atoms, 3×3×3 k-mesh) to 2.4 min (88 atoms, 8 k-points) on 16 vCPUs (AMD EPYC), summing to 15 min.", "UppASD, classical Heisenberg Monte Carlo temperature scan with the model's ground state and spin waves (4 spins and 16 couplings per cell, supercells of some thousands of spins): 19 s on 16 vCPUs (AMD EPYC).", "Together these used 4.0 vCPU-hours."]}}